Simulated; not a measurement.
{"formula": "LiFeAlF6", "space_group": "P4_2nm", "property": "effective masses", "method": {"name": "r²SCAN+U without spin–orbit coupling or phonons, as the bare bands' conductivity masses, averaged over each edge's carriers at 300 K", "program": "The DFT code and BoltzTraP2 26.3.1"}, "notes": ["A carrier's mass is the harmonic mean over directions.", "The distance to the next band is the least at one k-point, among the states within 0.1 eV of the edge.", "A density-of-states mass is that of one band with both spins which would hold as many carriers.", "The moments are held in their order, which a real crystal may have lost at 300 K. Another order, even of nearly the same energy, can halve or double a heavy mass.", "Values are capped at 50 mₑ. A heavier mass is only rough, and the interpolation's noise can make it far too light.", "These masses can depend strongly on the U, and with the same U two codes differed by a quarter in one of our tests. Real carriers in such a crystal may hop as small polarons, which are left out.", "Coordinates of k are in the reciprocal axes of the conventional cell.", "The remaining notes are on the crystal's structure and ground state.", "In our tests on five chlorides and bromides, the gap in r²SCAN with a U was up to 1.5 eV too narrow. We have tested no fluoride, whose gap may be several eV too narrow.", "r²SCAN+U can choose the wrong magnetic order, or give one to a crystal that really has none."], "caution": "Some of these results are doubtful; see the notes after them.", "structure": {"cell": {"a": 4.573, "c": 9.033}, "sites": [["Li", "2a", 0, 0, 0], ["Fe", "2a", 0, 0, 0.3276], ["Al", "2a", 0, 0, 0.6616], ["F", "4c", 0.1881, 0.1881, 0.8126], ["F", "4c", 0.1924, 0.1924, 0.5154], ["F", "4c", 0.2212, 0.2212, 0.1588]], "relaxed_in": "r²SCAN+U (U = 2.5 eV on Fe)", "starting_structure": "a calculated one from the Alexandria database"}, "values": {"electron_mass_mₑ": "over 50", "electron_masses_by_direction_mₑ": {"in the ab plane": "over 50", "along c": "over 50"}, "electron_density_of_states_mass_mₑ": 40, "effective_density_of_conduction_states_at_300_K_per_cm3": 6.4e+21, "conduction_bottom_at": "near k = (0.35, 0.35, 0.5)", "distance_to_the_next_conduction_band_of_its_spin_eV": 0.0, "distance_to_the_conduction_bottom_of_the_other_spin_eV": 0.56, "hole_mass_mₑ": "over 50", "hole_masses_by_direction_mₑ": {"in the ab plane": "over 50", "along c": "over 50"}, "hole_density_of_states_mass_mₑ": 32, "effective_density_of_valence_states_at_300_K_per_cm3": 4.5e+21, "valence_top_at": "A", "distance_to_the_next_valence_band_of_its_spin_eV": 0.0, "distance_to_the_valence_top_of_the_other_spin_eV": 1.86}, "ground_state": {"method": "r²SCAN+U", "program": "dft", "energy_above_hull_meV_per_atom": 0, "magnetic_order": "ferromagnetic", "kind_of_order_is_decided_in_this_method": false}, "notes_on_the_results": {"notes": ["Electrons, whose edge lies at a point near k = (0.35, 0.35, 0.5): 120 mₑ in the ab plane and over 12000 along c, with a harmonic mean of 180. Their density-of-states mass, that of one band with both spins which would hold as many carriers as all their valleys do, is 40.2 mₑ. At the edge's own wavevector, the next band of its spin lies 0.02 eV higher. Among the states within 0.1 eV of the edge, that vertical distance falls to zero. The other spin's edge lies about 0.56 eV higher.", "The valence band comes within 0.02 eV of its top at a point near k = (0.35, 0.35, 0.5) too.", "Holes, whose edge lies at A: 330 mₑ in the ab plane and 100 along c, with a harmonic mean of 190. Their band comes within 0.02 eV of that edge at a point near k = (0.35, 0.35, 0.5), where the gap counts as direct. Their density-of-states mass, that of one band with both spins which would hold as many carriers as all their valleys do, is 31.6 mₑ. At the edge's own wavevector, the next band of its spin lies 0.03 eV lower. Among the states within 0.1 eV of the edge, that vertical distance falls to zero. The other spin's edge lies about 1.86 eV lower.", "The remaining notes are on the crystal's structure and ground state.", "The magnetic order is undecided, since the lowest states are too close to rank with confidence."], "on_the_method": {"known_error": "We have no test on magnets or on bands as narrow as its electrons' and holes', whose masses depend strongly on the functional and the U, and whose real carriers often hop as small polarons."}}, "run_times": {"this_property": ["r²SCAN+U single point with band energies, 4 runs (18 atoms, 192 k-points, spin-polarised): from 8 s (bands at 40 k-points) to 74 s (bands at 320 k-points) on 16 vCPUs, summing to 2.6 min.", "r²SCAN+U single point with band energies (18 atoms, 192 k-points, bands at 1 k-point, spin-polarised): 55 s on 4 vCPUs (Intel Xeon).", "BoltzTraP2, band interpolation and Boltzmann transport (18 atoms, 6 bands, 40 irreducible k-points): 3 s on 4 vCPUs (AMD EPYC).", "Together these used 46 vCPU-minutes."]}}